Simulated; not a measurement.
{"formula": "BN", "space_group": "F-43m", "property": "a dopant's or impurity's charge states, levels and formation energy", "of": {"defect": "interstitial Au"}, "series": ["Guests between the atoms in BN (F-43m)", "Au between the atoms in different crystals"], "results": {"r²SCAN": {"method": {"name": "r²SCAN supercell at one k-point, searched from several starting structures in PBEsol, with more supplied afterwards, corrected for its size, and set against HSE06's band edges, with the energies of the states that are stable or nearly so from a larger supercell of 280 atoms", "program": "VASP 6.6.1 for the supercells and the alignment of the band edges, and our DFT code for the host's permittivities, gap in HSE06 and competing phases, with our own scripts for the search, the relaxations and the size correction", "known_error": "As it's run here, against 10 measured levels of interstitials (all in Si or Ge), this method was 0.08 eV off on average, or 7% of the gap (18% at worst), where guessing mid-gap is 27% off. Any that it didn't find in the gap (2) count as at its edge. That passed our mark. As it's run here, against 33 measured levels of 4d and 5d metals on a site (21 in Si or Ge), this method was 0.18 eV off on average, or 14% of the gap (35% at worst), and mostly too high, where guessing mid-gap is 26% off. Any that it didn't find in the gap (5) count as at its edge. That passed our mark. The tests of the method as it's run here weren't blind: the calculation, and our rules for which values count, were refined after results on those cases had been seen, though nothing was fitted to them. Formation energies were checked only for 8 interstitial 3d metals in Si, and were 0.43 eV (16%) from measured ones on average, and mostly too low.", "formation_energies": "They are VASP's, all lowered by 0.24 eV, which is our DFT code's difference from it on single points at a charge of +1, each with its own elements. That is because VASP's PAW files here are lighter."}, "values": {"host_band_gap_in_HSE06_eV": 5.79, "stable_charges": [2, 1, -1], "further_charges_may_be_stable": true, "transition_levels": [{"charges": "+2/+1", "above_valence_band_eV": 1.57, "below_conduction_band_eV": 4.21}, {"charges": "+1/-1", "above_valence_band_eV": 3.73, "below_conduction_band_eV": 2.06}], "formation_energy_with_fermi_level_at_valence_band_top_eV": {"+2": 14.99, "+1": 16.56, "0": 20.96, "-1": 24.02}, "formation_energy_with_fermi_level_in_mid_gap_eV": 19.46, "growth_for_these_energies": {"favours_the_defect": "most", "chemical_potentials_from_elements_at_0_K_eV": {"Au": 0.0}, "in_equilibrium_with": ["elemental Au"]}, "unpaired_electrons": {"+2": 1, "+1": 0, "-1": 0}}, "bader_charges": {"method": "Bader's partition of r²SCAN's density in our DFT code, on VASP's structures and spins, in units of e. They are usually much smaller than formal charges.", "doubt": "For this defect, or for many in silicon, our DFT code warned of the partition, or left some electrons in basins without a nucleus. So all these charges may be far off.", "by_the_cell's_charge": {"+3": {"guest": -0.34, "nearest_neighbours": [{"element": "B", "count": 4, "mean_charge": 2.19, "in_the_perfect_crystal": 2.26}, {"element": "N", "count": 1, "mean_charge": -1.05, "in_the_perfect_crystal": -2.26}]}, "+2": {"guest": -0.57, "nearest_neighbours": [{"element": "B", "count": 4, "mean_charge": 2.17, "in_the_perfect_crystal": 2.26}, {"element": "N", "count": 1, "mean_charge": -1.25, "in_the_perfect_crystal": -2.26}]}, "−1": {"guest": 0.35, "nearest_neighbours": [{"element": "B", "count": 1, "mean_charge": 1.78, "in_the_perfect_crystal": 2.26}, {"element": "N", "count": 4, "mean_charge": -2.13, "in_the_perfect_crystal": -2.26}]}}}, "second_code": {"method": "Our DFT code repeated the stable states in r²SCAN as single points on VASP's structures and spins, with its own PAW files and its own energies of the elements. It then searched each for a lower electronic state, with the spin free and the atoms held. The structures, the band edges, any change in a larger supercell and any hydrogen-like estimate are taken from the first calculation, so those aren't checked.", "levels_above_valence_band": {"(+2/+1)": {"VASP_eV": 1.57, "dft_eV": 1.58, "difference_as_percent_of_the_gap": 0.1}, "(+1/−1)": {"VASP_eV": 3.73, "dft_eV": 3.73, "difference_as_percent_of_the_gap": -0.1}}, "formation_energy_from_the_elements_in_mid_gap": {"VASP_eV": 19.7, "dft_eV": 19.46, "difference_as_percent": -1.2}, "search_by_charge": {"+3": "It found no state more than 0.05 eV lower.", "+2": "It found no state more than 0.05 eV lower.", "+1": "It found no state more than 0.05 eV lower.", "−1": "It found no state more than 0.05 eV lower."}}, "g0w0": {"method": "Our DFT code ran G₀W₀ from r²SCAN, without spin–orbit coupling, on the host's own cell, with a k-mesh of 6×6×6, and on the defect's closed shells, with the supercell's 128 sites and one k-point. A closed shell's quasiparticle gives the level with the atoms held, and our own code corrects that for the cell's size, taking its charge as a point. VASP's energy of the relaxation that follows is added where an electron leaves, and subtracted where one arrives. A level that takes several electrons at once is the mean of its steps. These levels weren't converged in the cell's size or checked against measurements, and a d or f level can depend strongly on the functional from which G₀W₀ starts.", "host's_gap_eV": 6.64, "levels": {"(+2/+1)": {"r²SCAN's_level_as_percent_of_HSE06's_gap": 27, "G₀W₀'s_level_above_its_valence_band_eV": 1.77, "as_percent_of_its_gap": 27, "steps": [{"from_charge": 1, "to_charge": 2, "G₀W₀'s_level_with_the_atoms_held_eV": 1.4, "change_in_a_larger_supercell_eV": -0.14}]}, "(+1/−1)": {"r²SCAN's_level_as_percent_of_HSE06's_gap": 64, "G₀W₀'s_level_above_its_valence_band_eV": 3.97, "as_percent_of_its_gap": 60, "steps": [{"from_charge": 1, "to_charge": 0, "G₀W₀'s_level_with_the_atoms_held_eV": 5.19, "change_in_a_larger_supercell_eV": 0.03}, {"from_charge": -1, "to_charge": 0, "G₀W₀'s_level_with_the_atoms_held_eV": 2.89, "r²SCAN's_relaxation_energy_eV": 0.56, "change_in_a_larger_supercell_eV": -0.25}]}}}}, "HSE06": {"method": {"name": "HSE06 supercell at one k-point, with the atoms relaxed from where r²SCAN left them after a search in PBEsol, and from the structures that were supplied afterwards, and corrected for its size, with r²SCAN's changes of energy in a larger supercell of 280 atoms", "program": "Our DFT code, after the semilocal runs in VASP 6.6.1, with our own scripts for the search, the relaxations and the size correction", "known_error": "As it's run here, against 9 measured levels of interstitials (all in Si or Ge), this method was 0.13 eV off on average, or 12% of the gap (28% at worst), where guessing mid-gap is 26% off. Any that it didn't find in the gap (2) count as at its edge. That missed our pass mark, since it lacked over a fifth of the levels. It gave no value for 1 more. As it's run here, against 33 measured levels of 4d and 5d metals on a site (21 in Si or Ge), this method was 0.12 eV off on average, or 10% of the gap (32% at worst), and mostly too high, where guessing mid-gap is 26% off. Any that it didn't find in the gap (6) count as at its edge. That passed our mark. The tests of the method as it's run here weren't blind: the calculation, and our rules for which values count, were refined after results on those cases had been seen, though nothing was fitted to them."}, "values": {"host_band_gap_eV": 5.79, "stable_charges": [2, 1, -1], "further_charges_may_be_stable": true, "transition_levels": [{"charges": "+2/+1", "above_valence_band_eV": 1.3, "below_conduction_band_eV": 4.49}, {"charges": "+1/-1", "above_valence_band_eV": 3.53, "below_conduction_band_eV": 2.26}]}}, "DD-RSH-CAM": {"method": {"name": "DD-RSH-CAM supercell at one k-point, with the atoms relaxed from where r²SCAN left them after a search in PBEsol, and from the structures that were supplied afterwards, and corrected for its size, with r²SCAN's changes of energy in a larger supercell of 280 atoms", "program": "Our DFT code, after the semilocal runs in VASP 6.6.1, with our own scripts for the search, the relaxations and the size correction", "known_error": "As it's run here, against 9 measured levels of interstitials (all in Si or Ge), this method was 0.23 eV off on average, or 20% of the gap (54% at worst), and mostly too high, where guessing mid-gap is 26% off. Any that it didn't find in the gap (2) count as at its edge. That missed our pass mark, since it lacked over a fifth of the levels. It gave no value for 1 more. As it's run here, against 31 measured levels of 4d and 5d metals on a site (21 in Si or Ge), this method was 0.17 eV off on average, or 13% of the gap (32% at worst), and mostly too high, where guessing mid-gap is 25% off. Any that it didn't find in the gap (6) count as at its edge. That passed our mark. It gave no value for 2 more. The tests of the method as it's run here weren't blind: the calculation, and our rules for which values count, were refined after results on those cases had been seen, though nothing was fitted to them."}, "values": {"host_band_gap_eV": 6.54, "stable_charges": [2, 1, -1], "further_charges_may_be_stable": true, "transition_levels": [{"charges": "+2/+1", "above_valence_band_eV": 1.84, "below_conduction_band_eV": 4.7}, {"charges": "+1/-1", "above_valence_band_eV": 4.03, "below_conduction_band_eV": 2.51}]}}}, "formation_energy_from_the_elements_in_mid_gap": {"about": "The guest comes from its element at 0 K, and any atom that it replaces returns to its own, so no compound limits their chemical potentials. The Fermi level is in the middle of HSE06's gap, and each method has its own lowest charge there. The elements have r²SCAN's structures and magnetic orders in each method, but for weak moments and moves worth under 0.05 eV, and any change that r²SCAN found in a larger supercell is added in each. Unless it's noted otherwise, the r²SCAN and rev-vdW-DF2 values are VASP's, shifted by our DFT code's difference from it on single points in r²SCAN. The HSE06 value comes from the same code and supercells as its levels, with no dispersion forces. The rev-vdW-DF2 value comes from single points in VASP on r²SCAN's structures and spins, at each charge within 0.5 eV of the lowest in r²SCAN. HSE06's and rev-vdW-DF2's formation energies haven't been checked against measurements. The shift of VASP's values is 0.24 eV downwards.", "r²SCAN": {"program": "VASP, shifted towards our DFT code", "charge": 1, "energy_eV": 19.46}, "HSE06": {"program": "our DFT code", "charge": 1, "energy_eV": 19.38, "by_charge_with_fermi_level_at_valence_band_top_eV": {"+2": 15.18, "+1": 16.48, "−1": 23.53}}, "rev-vdW-DF2": {"program": "VASP, shifted towards our DFT code", "charge": 1, "energy_eV": 19.11}, "agreement": {"on_the_sign": "they agree", "spread_eV": 0.35, "spread_as_percent_of_the_mean_size": 2}}, "explaining_quantities": {"about": "These are for the first supercell, and the charges that came out stable, except those whose energy is only an estimate. Each functional relaxes from the last one's structure, and stops once it's predicted to gain under 8 meV more (16 in r²SCAN, after its first step), so distances may be a few hundredths of an Å off its own minimum, or still the last one's. One k-point can split bonds that should be equal, by as much as 6% for a soft centre in a narrow gap, and so a splitting of that size doesn't show a real distortion. A guest's move off its site may be false too. Orbitals are Kohn–Sham ones at the supercell's one k-point, which misses the band edges, and count from that functional's own valence-band top with no correction for the cell's charge, so they aren't transition levels. The nearest atoms needn't all be bonded.", "host_band_edges_on_r²SCAN's_structure_with_the_mean_potentials_aligned": {"r²SCAN": {"valence_band_top_eV": 0.0, "conduction_band_bottom_eV": 4.98}, "HSE06": {"valence_band_top_eV": -0.7, "conduction_band_bottom_eV": 5.09}}, "host_static_permittivity_in_r²SCAN_principal_values": [6.9, 6.9, 6.9], "r²SCAN": {"moments_and_shares": "within VASP's atomic spheres", "by_charge": {"+3": {"is_settled": false, "nearest_atoms_Å": {"B": [1.97, 1.98, 2.0, 2.02], "N": [2.21]}, "largest_move_of_a_host_atom_Å": 2.34, "the_cell's_moment_μB": 2, "moment_on_the_guest_μB": 0.12, "highest_filled_orbital": {"eV": -0.1, "percent_on_the_guest": 19}, "lowest_empty_orbital": {"eV": 0.67, "percent_on_the_guest": 20}}, "+2": {"no_atom_moved_in_this_functional": true, "nearest_atoms_Å": {"B": [1.94, 1.96, 1.96, 2.0], "N": [2.17]}, "largest_move_of_a_host_atom_Å": 2.36, "the_cell's_moment_μB": 1, "moment_on_the_guest_μB": 0.0, "highest_filled_orbital": {"eV": 0.42, "percent_on_the_guest": 17}, "lowest_empty_orbital": {"eV": 1.85, "percent_on_the_guest": 0}}, "-1": {"nearest_atoms_Å": {"N": [1.93, 1.97, 1.98, 2.03], "B": [2.03]}, "largest_move_of_a_host_atom_Å": 2.29, "the_cell's_moment_μB": 0, "highest_filled_orbital": {"eV": 2.25, "percent_on_the_guest": 21}, "lowest_empty_orbital": {"eV": 5.01, "percent_on_the_guest": 1}}}}, "HSE06": {"moments_and_shares": "Hirshfeld's and Voronoi's, in our DFT code", "by_charge": {"+2": {"nearest_atoms_Å": {"B": [1.95, 1.96, 1.97, 2.0], "N": [2.15]}, "largest_move_of_a_host_atom_Å": 2.35, "the_cell's_moment_μB": 1, "moment_on_the_guest_μB": 0.0, "highest_filled_orbital": {"eV": 0.5, "percent_on_the_guest": 12}, "lowest_empty_orbital": {"eV": 2.69, "percent_on_the_guest": 0}}, "-1": {"nearest_atoms_Å": {"N": [1.93, 1.96, 1.97, 2.01], "B": [2.04]}, "largest_move_of_a_host_atom_Å": 2.28, "the_cell's_moment_μB": 0, "highest_filled_orbital": {"eV": 2.28, "percent_on_the_guest": 12}, "lowest_empty_orbital": {"eV": 5.85, "percent_on_the_guest": 1}}}}, "DD-RSH-CAM": {"moments_and_shares": "Hirshfeld's and Voronoi's, in our DFT code", "by_charge": {"+3": {"is_settled": false, "nearest_atoms_Å": {"B": [1.98, 1.99, 2.01, 2.04], "N": [2.19]}, "largest_move_of_a_host_atom_Å": 2.32, "the_cell's_moment_μB": 2, "moment_on_the_guest_μB": 0.16, "highest_filled_orbital": {"eV": 0.3, "percent_on_the_guest": 15}, "lowest_empty_orbital": {"eV": 2.41, "percent_on_the_guest": 14}}, "+2": {"nearest_atoms_Å": {"B": [1.94, 1.96, 1.97, 2.02], "N": [2.16]}, "largest_move_of_a_host_atom_Å": 2.35, "the_cell's_moment_μB": 1, "moment_on_the_guest_μB": 0.0, "highest_filled_orbital": {"eV": 0.6, "percent_on_the_guest": 12}, "lowest_empty_orbital": {"eV": 3.8, "percent_on_the_guest": 0}}, "-1": {"nearest_atoms_Å": {"N": [1.93, 1.97, 1.97, 2.02], "B": [2.04]}, "largest_move_of_a_host_atom_Å": 2.29, "the_cell's_moment_μB": 0, "highest_filled_orbital": {"eV": 2.32, "percent_on_the_guest": 11}, "lowest_empty_orbital": {"eV": 6.68, "percent_on_the_guest": 1}}}}}, "structure": {"host": {"relaxed_in": "r²SCAN", "relaxed_by": "our DFT code", "cell": {"a": 3.61}, "sites": [["B", "4a", 0, 0, 0], ["N", "4c", 0.25, 0.25, 0.25]], "starting_structure": "a measured one from the Crystallography Open Database"}, "defect_in_r²SCAN": {"supercell_vectors_Å": [[-7.219, 0.0, 7.219], [0.0, 7.219, 7.219], [-7.219, 7.219, 0.0]], "the_16_nearest_atoms_from_the_guest_by_charge_Å": {"+3, not settled": [["B", 1.17, 1.01, -1.22], ["B", 1.16, -1.23, 1.02], ["B", -1.07, -1.2, -1.18], ["B", -1.45, 0.98, 1.01], ["N", 0.55, 1.51, 1.52], ["N", -1.91, 1.74, -0.14], ["N", 0.04, 1.73, -1.93], ["N", -1.91, -0.16, 1.76], ["N", 0.04, -1.94, 1.74], ["N", -1.8, -0.11, -1.92], ["N", -1.8, -1.93, -0.09], ["N", 1.98, 1.74, -0.18], ["N", 1.98, -0.19, 1.75], ["N", -0.65, 1.81, 1.83], ["N", 1.86, -0.11, -1.92], ["N", 1.86, -1.94, -0.09]], "+2": [["B", -0.96, -1.2, -1.19], ["B", 1.19, 0.94, -1.24], ["B", 1.18, -1.25, 0.95], ["B", -1.44, 0.97, 1.0], ["N", 0.59, 1.48, 1.48], ["N", -1.87, 1.7, -0.19], ["N", -1.87, -0.2, 1.71], ["N", 0.08, 1.69, -1.97], ["N", 0.08, -1.98, 1.7], ["N", -0.62, 1.78, 1.81], ["N", 2.02, 1.7, -0.22], ["N", 2.01, -0.23, 1.71], ["N", -1.77, -0.15, -1.97], ["N", -1.77, -1.99, -0.14], ["N", 1.9, -0.15, -1.97], ["N", 1.9, -1.98, -0.13]], "+1": [["B", -0.94, -1.21, -1.2], ["B", 1.19, -1.26, 0.91], ["B", 1.2, 0.9, -1.26], ["B", -1.42, 1.0, 1.01], ["N", 0.63, 1.45, 1.45], ["N", -1.86, 1.66, -0.22], ["N", -1.87, -0.23, 1.67], ["N", -0.61, 1.76, 1.78], ["N", 0.09, 1.66, -2.0], ["N", 0.09, -2.0, 1.67], ["N", 2.04, 1.67, -0.25], ["N", 2.04, -0.26, 1.68], ["N", -1.76, -0.17, -2.0], ["N", -1.76, -2.01, -0.17], ["N", 1.91, -0.18, -2.0], ["N", 1.91, -2.01, -0.17]], "-1": [["N", -0.87, -0.88, 1.48], ["N", -0.91, 1.31, -1.16], ["N", 1.31, -0.91, -1.16], ["N", 1.24, 1.24, 1.02], ["B", -1.36, -1.36, -0.65], ["B", -1.7, -1.7, 0.71], ["B", -1.67, 0.22, 1.95], ["B", 0.23, -1.67, 1.95], ["B", -1.66, 0.3, -1.97], ["B", 0.3, -1.66, -1.97], ["B", -1.63, 2.02, -0.07], ["B", 2.02, -1.64, -0.07], ["B", 0.22, 2.01, 1.79], ["B", 2.02, 0.22, 1.79], ["B", 0.16, 2.03, -1.86], ["B", 2.03, 0.16, -1.86]]}}}, "notes": {"on all the methods": ["Charges from +4 to −1 were calculated, in a supercell of 128 atoms whose images lie 10.2 Å apart. There, at one mean-value k-point, away from Γ, VASP relaxed 153 defect structures with PBEsol, and then, with r²SCAN, the best at each charge that the defect held. A relaxation stops, often at its first step in the second functional, once it is predicted to gain under 4 meV more in the first or 8 meV in the second (16 after its first step), and that gain is counted. One that runs out of steps may have up to 50 meV left. The size correction (after Kumagai and Oba) uses a static permittivity of 6.9. Of the structures in PBEsol, 120 began from random places, at charges of +3, +2, +1, 0 and −1. An earlier best structure at each such charge was also relaxed further in PBEsol, towards a tolerance of 0.2 meV. Where PBEsol left other forms near the best there, the lowest few were relaxed in r²SCAN too. That stage, with its finds carried to nearby charges, lowered the first supercell's own state by 0.68 eV at +3, 1.01 eV at +2, 1.19 eV at +1, 2.42 eV at 0 and 4.34 eV at −1. After all that, three more structures were supplied, since other runs of ours suggested a lower state or a further stable charge. At +3, +2 and +1 there were three that we had reached by relaxations, at this charge or others, from a structure that a separate search of ours by DFT had found for the same defect in another supercell. Each was relaxed in r²SCAN in the first supercell and, if it was sound there, in the larger one, which decides. That lowered r²SCAN's own state by 1.61 eV at +3, 1.69 eV at +2 and 1.30 eV at +1. Each form that we had reached so was also tried in PBEsol at any nearby charge where it seemed promising, and only the best were supplied.", "But for what was supplied, only its likeliest places and some random ones were calculated, so a lower one may have been missed.", "A guest that takes a host atom's site, and leaves that atom between the others, can count as this defect too, but the search often misses such forms. The values aren't compared with those of the two as separate defects, which may cost less.", "At a charge of −1 it has in effect taken one B's site in the first supercell, so the atom without a site is the host's.", "At a charge of +2, +1, 0 and −1 the larger supercell changed the energy by far more than is usual, so the two cells may have relaxed to different structures, and the energies and levels there are less sure.", "Only the nearest neighbours are listed, so longer bonds may be left out.", "Every value leaves out spin–orbit coupling, which in r²SCAN hardly changes the host's gap. It is strong in the 5d shell of Au, so any level or spin that involves that shell is less sure.", "The host was relaxed with its symmetry kept. On a coarser k-mesh that both codes took, VASP's gap with the supercell's PAW files differs from our DFT code's in HSE06 by −0.008 eV (−0.1%), and in DD-RSH-CAM by −0.005 eV (−0.1%).", "DD-RSH-CAM's share of exact exchange comes from the electronic permittivity in r²SCAN, and wasn't made self-consistent. Fitted to the screening in the random-phase approximation on r²SCAN's bands, its inverse range is 1.65 Å⁻¹.", "The search can still miss a lower structure. In 91 settled defects of a random sample, twelve further random starting structures at each charge that they held lowered the least energy at some Fermi level by over 0.1 eV in 11, in r²SCAN's first supercell. The median of those falls was 0.4 eV (17% of the gap), and the largest 1.9 eV. Counting unstable charges too, 27 of 424 states fell by over 0.1 eV. This record's search had one more round than was tested there, and how often that still misses a structure wasn't measured.", "To scale any error here, 0.1 eV is 1.7% of this crystal's gap in HSE06. The tests and other runs of ours that the methods' notes cite mostly used earlier builds of the programs."], "on r²SCAN": ["Aligned by the mean electrostatic potential, HSE06's valence-band top lies 0.70 eV below r²SCAN's, and its conduction-band bottom 0.11 eV above r²SCAN's, whose gap is 4.98 eV with the supercell's settings. Unless it is said below, a deep level stays put while those edges move, so its depth changes by that edge's shift.", "With r²SCAN, VASP also relaxed the states that are stable or nearly so in a larger supercell, of 280 atoms whose images lie 13.0 Å apart, and corrected them likewise. That changed their energies by −0.78 eV at +3, −0.67 eV at +2, −0.82 eV at +1, −0.79 eV at 0 and −1.04 eV at −1. The results include those changes, while the structures and the relaxation that follows a capture are the first cell's. Any other charge takes the change of the nearest one that was repeated. Counting from the valence-band top, the first cell alone gave (+2/+1) at 1.72 eV; (+1/−1) at 3.84 eV. Not all of that is settled. A still larger cell might move (+3/+2), (+2/+1), (+1/−1) and the formation energy by up to as much again, either way.", "The level (+1/−1) takes more than one electron at once (negative U), and there the charge 0 lies 0.67 eV higher.", "At a charge of −1, it has 4 N at 1.93 to 2.03 Å and 1 B at 2.03 Å, and one B atom has moved 2.3 Å away from it.", "Of that relaxation, 0.16 eV is the correction for the cell's size, mostly for the ions' polarisation beyond it. The motion and its forces are only those within the cell. That makes the band 0.68 eV wide at half its height in the cold, and 0.68 eV at 300 K. The two states' parabolas cross 6.3 eV up, which is the classical barrier to capture without light. Any error in HSE06's gap passes into these energies. Stiff modes rule the phonons' mean energy, so the Huang–Rhys factor is a lower bound. This isn't the light of a transition within Au's own d or f shells, which wasn't calculated. In our tests of an earlier version of this method in GaN, emission peaks were 0.15 to 0.9 eV too low, or 4 to 26% of its gap.", "Where Au has a partly filled d or f shell, its levels are less sure, since r²SCAN misplaces such a shell. The study stops at a charge of +4, though the defect may have more electrons to lose. So a level may be missing, and the formation energy too high where the Fermi level is low. The study stops at a charge of −1, though the defect may have room for more electrons. So a level may be missing, and the formation energy too high where the Fermi level is high.", "At a charge of +3 the last hole lies on the host, is repelled by the defect, and is bound by less than the valence-band top moves from r²SCAN to HSE06, so that charge isn't counted. Whether a charge more positive than +2 is stable isn't known, since that turns on an energy that this method can't give.", "These numbers aren't settled, and are only for information. With the Fermi level at the valence-band top, the formation energy came out at 18.00 eV at a charge of +4 and 14.95 eV at +3. Counted from the valence-band top, the runs put the level (+3/+2) at 0.04 eV.", "The size correction reaches 1.7 eV in the first supercell, so the energy at a charge of +2 is less sure. HSE06 often makes so wide a gap too narrow, by a few tenths of an eV or, in the widest, by over 2 eV, so levels may lie further from one edge or both than is given, and one just inside the true gap may be missed. The edges' error also passes into the formation energies of charged states, and of those with a shallow or localised carrier.", "The chemical potentials rest on energies at 0 K in r²SCAN, by our DFT code, of the elements, the host and any competing phases, each relaxed within its symmetry and searched for lower magnetic states in small cells. Those phases were picked from lists of known and predicted crystals by earlier calculations and learned potentials' estimates, so one may have been missed. Unmeasured cells that seem to be only the host with a little of the guest weren't counted.", "At a charge of +3, +2 and +1 it has in effect taken one N's site in the first supercell, so the atom without a site is the host's."], "on HSE06": ["Our DFT code then relaxed the perfect cell and ten of the defect's structures in HSE06, on the same lattice. The perfect cell's atoms hardly moved. The valence-band top is the perfect cell's highest level, moved by HSE06's step from its k-point to the true top, and the gap of 5.8 eV is HSE06's by our DFT code.", "At each structure's end our DFT code searched for a lower electronic state, with the net spin free. The atoms were held in that search, so it can miss a state that is lower only once they have moved. For the states that count it found none more than 0.03 eV lower.", "Last, this hybrid relaxed the defect straight from each supplied structure. At +3, +2 and +1 that gave the state that counts, whose gain on relaxing is from there.", "With r²SCAN, VASP also relaxed the states that are stable or nearly so in a larger supercell, of 280 atoms whose images lie 13.0 Å apart, and corrected them likewise. That changed their energies by −0.78 eV at +3, −0.67 eV at +2, −0.82 eV at +1, −0.79 eV at 0 and −1.04 eV at −1. HSE06 wasn't run in that cell, and its energies at those charges are given the same changes. A still larger cell might move a level by up to as much again, either way. Any other charge takes the change of the nearest one that was repeated.", "It takes more than one electron at once (negative U), and there the charge 0 lies 0.73 eV higher.", "Counting from the valence-band top, the study from r²SCAN's energies, in the same gap, has (+3/+2) at 0.04 eV; (+2/+1) at 1.58 eV; (+1/−1) at 3.73 eV. Not all of that study's levels are settled.", "The defect's own relaxation in HSE06 gained 0.03 eV at +4, 0.02 eV at +3, 0.01 eV at +2, 0.01 eV at +1, 0.02 eV at 0 and 0.02 eV at −1.", "Of that relaxation, 0.16 eV is the correction for the cell's size, mostly for the ions' polarisation beyond it. The motion and its forces are only those within the cell. That makes the band 0.69 eV wide at half its height in the cold, and 0.69 eV at 300 K. The two states' parabolas cross 7.1 eV up, which is the classical barrier to capture without light. Any error in HSE06's gap passes into these energies. Stiff modes rule the phonons' mean energy, so the Huang–Rhys factor is a lower bound. This isn't the light of a transition within Au's own d or f shells, which wasn't calculated. This hybrid's light, as it's calculated here, wasn't checked against measurement.", "Where Au has a partly filled d or f shell, its levels are less sure, since its starting structures and spins come mostly from semilocal functionals, and a hybrid too can misplace such a shell. The study stops at a charge of −1, though the defect may have room for more electrons. So a level may be missing where the Fermi level is high.", "HSE06 often makes so wide a gap too narrow, by a few tenths of an eV or, in the widest, by over 2 eV, so levels may lie further from one edge or both than is given, and one just inside the true gap may be missed.", "The search can miss holes that are trapped on separate anions, and the hybrid was given a further start for them only where its notes say so, on one choice of atoms. So a state with several holes may lie lower than any here, by some tenths of an eV or more, which would move or add levels on the valence band's side.", "At a charge of +2 and +1 it has in effect taken one N's site in the first supercell, so the atom without a site is the host's."], "on DD-RSH-CAM": ["Our DFT code then relaxed the perfect cell and ten of the defect's structures in DD-RSH-CAM, on the same lattice. The perfect cell's atoms hardly moved. The valence-band top is the perfect cell's highest level, moved by DD-RSH-CAM's step from its k-point to the true top, and the gap of 6.5 eV is DD-RSH-CAM's by our DFT code. DD-RSH-CAM's share of exact exchange falls from 100% at short range to 22% at long range, which is the inverse of the crystal's electronic permittivity, and is half way between at 0.3 Å.", "A charge of +3 isn't counted, since in r²SCAN the last carrier at +3 lies on the host, and is repelled by the defect.", "At each structure's end our DFT code searched for a lower electronic state, with the net spin free. The atoms were held in that search, so it can miss a state that is lower only once they have moved. For the states that count it found none more than 0.03 eV lower.", "Last, this hybrid relaxed the defect straight from each supplied structure. At +3, +2 and +1 that gave the state that counts, whose gain on relaxing is from there.", "With r²SCAN, VASP also relaxed the states that are stable or nearly so in a larger supercell, of 280 atoms whose images lie 13.0 Å apart, and corrected them likewise. That changed their energies by −0.78 eV at +3, −0.67 eV at +2, −0.82 eV at +1, −0.79 eV at 0 and −1.04 eV at −1. DD-RSH-CAM wasn't run in that cell, and its energies at those charges are given the same changes. A still larger cell might move a level by up to as much again, either way. Any other charge takes the change of the nearest one that was repeated.", "It takes more than one electron at once (negative U), and there the charge 0 lies 0.78 eV higher.", "Counting from the valence-band top, the study from r²SCAN's energies, in HSE06's gap of 5.8 eV, has (+3/+2) at 0.04 eV; (+2/+1) at 1.58 eV; (+1/−1) at 3.73 eV. Not all of that study's levels are settled.", "At a charge of +3, with two unpaired electrons and 47% of the atoms' spin on two N, it has 4 B at 1.98 to 2.04 Å and 1 N at 2.19 Å, and one N atom has moved 2.3 Å away from it, and two N have formed a bond of 1.26 Å.", "The defect's own relaxation in DD-RSH-CAM gained 0.05 eV at +4, 0.03 eV at +3, 0.01 eV at +2, 0.01 eV at +1, 0.02 eV at 0 and 0.02 eV at −1.", "At a charge of +2 the defect can capture an electron from the conduction-band bottom, which frees 4.70 eV. Of that relaxation, 0.16 eV is the correction for the cell's size, mostly for the ions' polarisation beyond it. The motion and its forces are only those within the cell. That makes the band 0.72 eV wide at half its height in the cold, and 0.72 eV at 300 K. The two states' parabolas cross 7.4 eV up, which is the classical barrier to capture without light. Any error in DD-RSH-CAM's gap passes into these energies. Stiff modes rule the phonons' mean energy, so the Huang–Rhys factor is a lower bound. This isn't the light of a transition within Au's own d or f shells, which wasn't calculated. This hybrid's light, as it's calculated here, wasn't checked against measurement.", "Where Au has a partly filled d or f shell, its levels are less sure, since its starting structures and spins come mostly from semilocal functionals, and a hybrid too can misplace such a shell. That near the valence-band top, and at so high a charge, (+3/+2) may not lie in the gap at all, given the error of the correction for the cell's size. The study stops at a charge of +4, though the defect may have more electrons to lose. So a level may be missing where the Fermi level is low. The study stops at a charge of −1, though the defect may have room for more electrons. So a level may be missing where the Fermi level is high.", "The search can miss holes that are trapped on separate anions, and the hybrid was given a further start for them only where its notes say so, on one choice of atoms. So a state with several holes may lie lower than any here, by some tenths of an eV or more, which would move or add levels on the valence band's side.", "At a charge of +3, +2 and +1 it has in effect taken one N's site in the first supercell, so the atom without a site is the host's."]}, "run_times": ["HSE06 single point, with a search for lower states, in our DFT code (128 atoms): 215 s on 8 vCPUs (AMD EPYC).", "HSE06 relaxation, with a search for lower states, in our DFT code, 8 runs (128 to 129 atoms): 81 to 2,753 s each on 8 vCPUs (AMD EPYC, Intel Xeon).", "HSE06 band edges of the host in our DFT code (2 atoms): 5 s on 16 vCPUs (AMD EPYC).", "DD-RSH-CAM single point, with a search for lower states, in our DFT code (128 atoms): 271 s on 8 vCPUs (AMD EPYC).", "DD-RSH-CAM relaxation, with a search for lower states, in our DFT code, 8 runs (128 to 129 atoms): 178 to 2,292 s each on 8 vCPUs (AMD EPYC, Intel Xeon).", "DD-RSH-CAM band edges of the host in our DFT code (2 atoms): 8 s on 16 vCPUs (AMD EPYC).", "HSE06 relaxation, with a search for lower states, in our DFT code, 3 runs (129 atoms): 14 to 22 s each on one H100.", "HSE06 single point, with a search for lower states, in our DFT code (129 atoms): 10 s on one H100.", "DD-RSH-CAM relaxation, with a search for lower states, in our DFT code, 3 runs (129 atoms): 23 to 33 s each on one H100.", "DD-RSH-CAM single point, with a search for lower states, in our DFT code (129 atoms): 12 s on one H100.", "HSE06 single point of a reference in our DFT code (1 atoms): 36 s on 8 vCPUs (AMD EPYC).", "r²SCAN single point, with a search for lower states, in our DFT code, 5 runs (128 to 129 atoms): 38 to 169 s each on 8 vCPUs (AMD EPYC, AMD EPYC 9755, Intel Xeon).", "r²SCAN single point of a reference in our DFT code (1 atoms): 6 s on 8 vCPUs (Intel Xeon).", "G₀W₀ of the host in our DFT code (2 atoms): 7 s on 16 vCPUs (AMD EPYC).", "G₀W₀ of a doped supercell in our DFT code, 2 runs (129 atoms): 52 to 82 s each on 16 vCPUs (Intel Xeon, Intel Xeon 6975P-C)."]}